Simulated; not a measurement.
{"formula": "Cs4Be3O5", "space_group": "C2/c", "property": "spin–orbit splittings at the band edges", "method": {"name": "r²SCAN with spin–orbit coupling", "program": "dft", "known_error": "In our tests on 11 semiconductors with no atom heavier than tellurium, r²SCAN's split-off energies were typically 5% under the measured ones (in Carrier and Wei, arXiv:cond-mat/0403409), while its gaps are usually too narrow, and its spin splittings have had only one test against measurement (Sakano et al., arXiv:1205.3005)."}, "notes": ["The bands, and so the gap, were made self-consistent with spin–orbit coupling, with no atom moved.", "The crystal has an inversion, which with time reversal keeps every level twofold, so no band's spins are split.", "Coordinates of k are in the reciprocal axes of the conventional cell.", "The remaining notes are on the crystal's structure and ground state.", "The gap in r²SCAN is typically 20 to 30% too narrow, by our tests."], "values": {"r²SCAN_gap_without_the_coupling_eV": 3.96, "r²SCAN_gap_with_the_coupling_eV": 3.96, "valence_top_at": "near k = (0.42, 0, −0.58)", "conduction_bottom_at": "Γ", "valence_spin_splitting_meV": 0, "valence_spin_splitting_coefficient_α_eV_Å": 0, "conduction_spin_splitting_meV": 0, "conduction_spin_splitting_coefficient_α_eV_Å": 0}, "structure": {"cell": {"a": 11.501, "b": 7.349, "c": 11.962, "beta": 117.65}, "sites": [["Cs", "8f", 0.1615, 0.0989, 0.0691], ["Cs", "8f", 0.1654, 0.397, 0.5944], ["Be", "4e", 0, 0.0272, 0.25], ["Be", "4e", 0, 0.318, 0.25], ["Be", "4e", 0, 0.7366, 0.25], ["O", "4e", 0, 0.5277, 0.25], ["O", "8f", 0.0543, 0.1837, 0.3652], ["O", "8f", 0.1063, 0.1318, 0.749]], "relaxed_in": "r²SCAN", "starting_structure": "a calculated one from the Open Quantum Materials Database"}, "ground_state": {"method": "r²SCAN", "program": "dft", "energy_above_hull_meV_per_atom": 9, "magnetic_order": "none"}, "notes_on_the_results": {"notes": ["Without the coupling, neither edge is a threefold level that lies clear of the other bands, so no split-off energy is given."]}, "run_times": {"this_property": ["r²SCAN+SOC single point with band energies (24 atoms, 24 k-points, with a search for the band edges over many further k-points): 16 s on 16 vCPUs (AMD EPYC)."]}}